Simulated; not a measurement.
{"formula": "ZrO2", "space_group": "P2_1/c", "property": "point defect", "of": {"defect": "interstitial Cu"}, "method": {"name": "HSE06 supercell at one k-point, with the atoms relaxed from where r²SCAN left them after a search in PBEsol, and corrected for its size, with r²SCAN's changes of energy in a larger supercell of 144 atoms", "program": "VASP 6.6.1, with our DFT code for the band gap and the permittivities, and pydefect 0.10.1 for the correction", "known_error": "Twelve levels of V to Ni in five semiconductors, none an oxide or halide, lay 0.2 eV too near the valence band on average and up to 0.75; those tests had no larger supercell and no relaxation in the hybrid. This method failed a later check on impurities of many sorts, though it would have passed without the cases in Ge. It missed 11 of 52 measured levels, and we allowed at most a fifth. With each missed one put at a band edge, it was off by 17% of the gap on average, and a guess of mid-gap by 24%. That leaves out 54 more, which it hadn't settled or hadn't been run for. Of the 33 in hosts other than Ge it missed 2, and was off by 9%, against that guess's 24%."}, "notes": ["Charges from +3 to −1 were calculated, in a supercell of 72 atoms whose images lie 9.6 Å apart. There, at one mean-value k-point, away from Γ, VASP relaxed 25 defect structures with PBEsol, and then, with r²SCAN, the best at each charge that the defect held. A relaxation stops, often at its first step in the second functional, once it is predicted to gain under 4 meV more in the first or 8 meV in the second, and that gain is counted. One that runs out of steps may have up to 50 meV left. The size correction (after Kumagai and Oba) uses a static permittivity of 17 to 23 by axis.", "Where Cu has a partly filled d or f shell, its levels are less sure, since its starting structures and spins come from semilocal functionals, and a hybrid too can misplace such a shell.", "No charge more positive than +3 was calculated, though it may reach one, so a level may be missing. Each charge's spin was chosen at a k-point that splits degenerate levels, and in PBEsol unless another came close there, so a higher one may be the true one. Only its likeliest places were calculated, so a lower one may have been missed. Only the nearest neighbours are listed, so longer bonds may be left out.", "The remaining notes are on the crystal's structure and ground state.", "The gap in r²SCAN is typically 20 to 30% too narrow, by our tests."], "caution": "Some of these results are doubtful; see the notes after them.", "structure": {"cell": {"a": 5.154, "b": 5.225, "c": 5.332, "beta": 99.41}, "sites": [["Zr", "4e", 0.2239, 0.0422, 0.2903], ["O", "4e", 0.0503, 0.7427, 0.5222], ["O", "4e", 0.4313, 0.1674, 0.6551]], "relaxed_in": "r²SCAN", "starting_structure": "a measured one from the Crystallography Open Database"}, "values": {"host_band_gap_eV": 5.26, "stable_charges": [3, 2, 1, -1], "further_charges_may_be_stable": true, "transition_levels": [{"charges": "+3/+2", "above_valence_band_eV": 0.74, "below_conduction_band_eV": 4.52}, {"charges": "+2/+1", "above_valence_band_eV": 2.47, "below_conduction_band_eV": 2.79}, {"charges": "+1/-1", "above_valence_band_eV": 4.63, "below_conduction_band_eV": 0.63}], "capture_of_a_carrier": {"charge_before": 2, "captures": "electron", "zero_phonon_line_eV": 2.79, "relaxation_energy_eV": 1.5, "mean_phonon_energy_meV": 61, "huang_rhys_factor": null, "classical_barrier_to_nonradiative_capture_eV": 0.28, "emission_peak_if_radiative_eV": 1.29, "emission_width_at_300_K_eV": 0.78}}, "ground_state": {"method": "r²SCAN", "program": "our DFT code", "energy_above_hull_meV_per_atom": 0, "magnetic_order": "none"}, "notes_on_the_results": {"notes": ["VASP then relaxed the perfect cell and five of the defect's structures in HSE06, on the same lattice. The perfect cell's atoms moved by up to 0.01 Å, which gained 0.03 eV, and the defect's structures were given the same moves beforehand. The valence-band top is the perfect cell's highest level, moved by r²SCAN's step from its k-point to the true top. The gap of 5.26 eV is HSE06's by our DFT code on r²SCAN's structure, plus the 0.05 eV by which relaxing widened it at the cell's k-point.", "With r²SCAN, VASP also relaxed the states that are stable or nearly so in a larger supercell, of 144 atoms whose images lie 12.5 Å apart, and corrected them likewise. That changed their energies by −0.03 eV at +3, −0.03 eV at +2, −0.02 eV at +1, −0.01 eV at 0 and +0.04 eV at −1. HSE06 wasn't run in that cell, and its energies at those charges are given the same changes.", "As the Fermi level rises through the gap, the defect's charge goes from +3 to +2, then +1, then −1. (+3/+2) lies 0.74 eV above the valence-band top and 4.52 eV below the conduction-band bottom. (+2/+1) lies 2.47 eV above the valence-band top and 2.79 eV below the conduction-band bottom. (+1/−1) lies 4.63 eV above the valence-band top and 0.63 eV below the conduction-band bottom. It takes more than one electron at once (negative U), and there the charge 0 lies 0.12 eV higher.", "Counting from the valence-band top, the study from r²SCAN's energies, in HSE06's gap of 5.21 eV on r²SCAN's structure, has (+3/+2) at 1.12 eV; (+2/+1) at 2.37 eV; (+1/−1) at 4.50 eV.", "At a charge of +1, it has 3 O at 1.90 to 1.97 Å. At a charge of +2, with one unpaired electron and 63% of the atoms' spin on one Cu, it has 4 O at 1.92 Å. At a charge of −1, it has 3 O at 1.95 to 2.35 Å. At a charge of +3, it has 4 O at 1.81 Å.", "The defect's own relaxation in HSE06 gained 0.04 eV at +3, 0.01 eV at +2, 0.02 eV at +1, 0.01 eV at 0 and 0.01 eV at −1.", "At a charge of +2 the defect can capture an electron from the conduction-band bottom, which frees 2.79 eV. The atoms then move, by 9.4 amu^½ Å in mass-weighted distance, and give 1.50 eV to phonons, so the emission peaks at 1.29 eV. Of that relaxation, 0.32 eV is the correction for the cell's size, mostly for the ions' polarisation beyond it. The motion and its forces are only those within the cell. By the forces that set off that motion, the phonons' mean energy is 61 meV, and so the Huang–Rhys factor is 24. That makes the band 0.71 eV wide at half its height in the cold, and 0.78 eV at 300 K. The two states' parabolas cross 0.28 eV up, which is the classical barrier to capture without light. Any error in HSE06's gap passes into these energies. Stiff modes rule the phonons' mean energy, and far softer ones the atoms' motion, so that Huang–Rhys factor can't be trusted. This isn't the light of a transition within Cu's own d or f shells, which wasn't calculated. In our one test, HSE06 put the emission of C in GaN 0.6 eV too low.", "HSE06 often makes so wide a gap too narrow, by a few tenths of an eV or, in the widest, by over 2 eV, so levels may lie further from one edge or both than is given, and one just inside the true gap may be missed.", "The functionals r²SCAN, HSE06 and DD-RSH-CAM agree that this defect can turn positive (a donor level) or negative (an acceptor level), and that it is stable at a charge of +3, +2, +1 and −1. A level counts here however deep it is, and needn't dope the crystal. Further charges may be stable in each. Of the levels that can be compared, (+2/+1) differs most: r²SCAN, HSE06 and DD-RSH-CAM put it 45%, 47% and 61% of the way up their gaps, and differ by 16% of the gap. These results aren't independent: each hybrid starts from r²SCAN's structures and spins and tries no other charge, and r²SCAN takes HSE06's band edges.", "Across a series of dopants between the atoms in this crystal, r²SCAN, HSE06 and DD-RSH-CAM mostly agree on the trend of the levels that all three give as values. Among 5 dopants, 18 pairs of those levels have the same charges and lie at least 5% of the gap apart in some functional, and all three put 17 of these pairs in the same order. That leaves out any level that one of them doesn't settle, on which they may agree less. On whether a dopant can turn positive, negative, both or neither anywhere in the gap, they agree for 6 of the 6 whose stable charges all three give."]}, "run_times": {"this_property": ["Our DFT code, r²SCAN single point (12 atoms, 72 k-points): 8 s on 4 vCPUs (AMD EPYC).", "Our DFT code, HSE06 single point with band energies (12 atoms, 40 k-points, bands at 5 k-points): 29 s on 16 vCPUs (AMD EPYC).", "Our DFT code, r²SCAN single point with band energies (12 atoms, 126 k-points, bands at 4 k-points): 7 s on 4 vCPUs (AMD EPYC).", "Our DFT code, r²SCAN DFPT Γ-point phonons, permittivity and Born charges with their ground state (12 atoms, 72 k-points, further k-points of its own for the field's response): 28 s on 16 vCPUs (Intel Xeon).", "pydefect, finite-size charge corrections, 36 runs: 2 to 3 s each on 4 vCPUs (AMD EPYC), summing to 89 s.", "Its runs, timed or not, include those on the perfect crystal, and the semilocal search for the defect's structures."]}}